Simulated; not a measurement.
{"material": "HfPt₃ on AlN(000-1)", "family": "contacts to nitride semiconductors", "design": {"semiconductor": "AlN", "face": "(000-1)", "contact": "HfPt3"}, "name": "HfPt₃ on AlN(000-1)", "semiconductor": "AlN", "semiconductor_face": "(000-1)", "contact": "HfPt3", "contact_structure": "relaxed from COD 1523507", "contact_space_group": "P6_3/mmc", "spin": "none, so any magnetic order is left out", "terminating_element": null, "segregated_element": null, "method": "Periodic cells of alternating semiconductor and contact, each with two interfaces and its own orientation of the contact, which takes the strain. The learned potential PET-MAD chose each cell's endings and arrangement. Our DFT code then relaxed all but the semiconductor's middle in r²SCAN (PAW, 480 eV). A barrier joins r²SCAN's Fermi level to the bulk's HSE06 band edges through the electrostatic potential in that middle, with spin–orbit coupling in the valence edge. It is the named face's, and the interface energy is the mean of that face's and the opposite one's. The interface energy is against the bulk semiconductor and the strained contact, whose strain energy is the learned potential's, at the chemical potentials given, which are in the middle of any range that is left free, and against the pure element for any added atoms. That with no reservoir has each cell at the potentials that favour it least, of those that the two crystals allow. A relaxation has settled once its forces are under 0.12 eV/Å and the next step promises under 0.03 eV, or once they are under 0.35 eV/Å and two steps have gained under 0.03 eV.", "check_against_measurements": {"summary": "This method failed its comparison with measurements on such contacts. Against published electron barriers of 13 contacts on GaN and AlN, it was 1.16 eV off (root mean square), though studies of n-type and p-type layers differ by more than that among themselves. Within one study, the difference between two contacts was 1.00 eV off, which is worse than the 0.42 eV of predicting none. AlGaN₂, BN, most compounds and interface energies are unchecked. That comparison came before the search was made to favour stoichiometric faces, and a rerun of most of its cases was still worse than predicting none. The calculated gaps of GaN and AlN are 3.15 and 5.61 eV, against a measured 3.43 (Liu et al., MRS Proceedings) and 6.02 (Physical Review B 82, 075208, 2010). So these values are this method's, and aren't known to be a real contact's.", "properties": {}}, "notes": ["on this polar face the barrier is rough, as the potential's slope in the semiconductor's middle is followed in a straight line to the face", "every interface is clean and at 0 K; the search lets the outer 3 to 4 Å of each crystal mix, which for a reactive metal can take up most or all of the contact, as that may be only 11 Å thick", "the search is short and can miss the lowest arrangement, and the barriers have no image lowering or band bending", "the k-mesh is shifted to leave out the zone's centre, so states at a band's very edge aren't sampled; a negative barrier means that the Fermi level lies in the band, and its size is rough", "VASP supplied the band edges' small steps from the k-mesh to the true extrema, and the spin–orbit shift", "in choosing the cells, any more or less N than a stoichiometric face has was priced at whichever end of the semiconductor's range of chemical potentials favours it least", "the search could add or remove outer atoms, so the element that meets the contact needn't be the one that usually ends this face"], "electron_barrier_eV": 2.85, "hole_barrier_eV": 2.75, "hse06_band_gap_eV": 5.61, "interface_energy_J_per_m2": 2.0, "interface_energy_with_no_reservoir_J_per_m2": 2.49, "values_are": "means over the cells", "cells_without_a_result": 0, "barrier_standard_error_eV": 0.66, "barrier_standard_error_is": "from these cells' scatter", "chemical_potentials_against_the_elements_eV": {"Al": -1.63, "N": -1.63, "Hf": -2.3, "Pt": -0.77}, "cells": [{"contact_face": "(10-10)", "contact_strains_percent": [0.6, -5.1], "area_angstrom2": 50.1, "formula": "Al54Hf12N54Pt34", "electron_barrier_eV": 3.51, "hole_barrier_eV": 2.1, "interface_energy_J_per_m2": 2.16, "rough_electron_barrier_at_the_opposite_face_eV": 3.08, "k_mesh": [6, 4, 1], "largest_force_eV_per_angstrom": 0.122, "relaxation_settled": true, "thickest_mixed_layer_angstrom": 0.0, "contact_atoms": 46, "contact_atoms_over_3.6_angstrom_from_the_semiconductors": 32, "structure_from_the_learned_potential": {"lattice_angstrom": [[4.659, 2.69, 0.0], [-4.659, 8.069, 0.0], [-1.425, 2.743, 37.604]], "species": ["Pt", "Pt", "Hf", "Pt", "Pt", "Pt", "Pt", "Pt", "Hf", "Pt", "Al", "Al", "Al", "Al", "Al", "Al", "N", "N", "N", "N", "N", "N", "Al", "Al", "Al", "Al", "Al", "Al", "N", "N", "N", "N", "N", "N", "Al", "Al", "Al", "Al", "Al", "Al", "N", "N", "N", "N", "N", "N", "Al", "Al", "Al", "Al", "Al", "Al", "N", "N", "N", "N", "N", "N", "Al", "Al", "Al", "Al", "Al", "Al", "N", "N", "N", "N", "N", "N", "Al", "Al", "Al", "Al", "Al", "Al", "N", "N", "N", "N", "N", "N", "Al", "Al", "Al", "Al", "Al", "Al", "N", "N", "N", "N", "N", "N", "Al", "Al", "Al", "Al", "Al", "Al", "N", "N", "N", "N", "N", "N", "Al", "Al", "Al", "Al", "Al", "Al", "N", "N", "N", "N", "N", "N", "Hf", "Hf", "Pt", "Pt", "Hf", "Pt", "Pt", "Pt", "Pt", "Pt", "Pt", "Pt", "Pt", "Hf", "Pt", "Pt", "Pt", "Pt", "Hf", "Hf", "Pt", "Pt", "Hf", "Pt", "Pt", "Pt", "Pt", "Pt", "Pt", "Hf", "Pt", "Pt", "Pt", "Pt", "Hf", "Hf"], "cartesian_positions_angstrom": [[1.786, 2.828, -14.722], [-0.532, 1.489, -14.716], [-1.694, 6.202, -13.748], [0.683, 7.57, -12.876], [0.577, 4.865, -12.766], [-1.712, 8.834, -12.764], [-4.006, 7.556, -12.731], [-1.676, 3.517, -12.728], [2.958, 3.505, -12.368], [0.646, 2.17, -12.351], [1.523, 8.05, -10.4], [-1.525, 8.101, -10.335], [0.042, 5.385, -10.334], [-4.53, 8.012, -10.258], [-1.537, 2.828, -10.255], [1.422, 2.613, -10.077], [3.089, 3.576, -9.898], [-1.556, 6.274, -9.799], [0.021, 8.939, -9.647], [1.541, 6.305, -9.646], [-3.066, 8.912, -9.546], [-0.026, 3.646, -9.544], [-1.555, 6.275, -7.818], [3.11, 3.589, -7.777], [1.54, 6.294, -7.75], [0.008, 8.946, -7.751], [-3.087, 8.935, -7.679], [-0.017, 3.618, -7.678], [1.564, 2.696, -7.196], [4.637, 2.685, -7.187], [3.091, 5.362, -7.186], [-3.087, 5.39, -7.175], [-1.533, 8.043, -7.161], [-0.013, 5.41, -7.161], [1.563, 8.075, -5.269], [-1.542, 8.056, -5.261], [3.098, 5.373, -5.265], [-0.006, 5.395, -5.26], [-0.009, -0.005, -5.266], [1.558, 2.692, -5.266], [0.003, 8.966, -4.687], [1.552, 0.894, -4.703], [1.555, 6.278, -4.687], [-1.554, 6.275, -4.67], [3.104, 3.584, -4.684], [-0.002, 3.586, -4.703], [0.0, 8.966, -2.781], [1.553, 0.897, -2.781], [1.553, 6.276, -2.781], [-1.553, 6.276, -2.781], [3.106, 3.586, -2.781], [0.0, 3.586, -2.781], [1.553, 8.069, -2.193], [-1.553, 8.069, -2.193], [3.106, 5.38, -2.193], [0.0, 5.38, -2.193], [0.0, 0.0, -2.193], [1.553, 2.69, -2.193], [1.553, 8.069, -0.294], [-1.553, 8.069, -0.294], [3.106, 5.38, -0.294], [0.0, 5.38, -0.294], [0.0, 0.0, -0.294], [1.553, 2.69, -0.294], [0.0, 8.966, 0.294], [1.553, 0.897, 0.294], [1.553, 6.276, 0.294], [-1.553, 6.276, 0.294], [3.106, 3.586, 0.294], [0.0, 3.586, 0.294], [0.0, 8.966, 2.193], [1.553, 0.897, 2.193], [1.553, 6.276, 2.193], [-1.553, 6.276, 2.193], [3.106, 3.586, 2.193], [0.0, 3.586, 2.193], [1.553, 8.069, 2.781], [-1.553, 8.069, 2.781], [3.106, 5.38, 2.781], [0.0, 5.38, 2.781], [0.0, 0.0, 2.781], [1.553, 2.69, 2.781], [1.553, 8.072, 4.684], [-1.552, 8.072, 4.679], [3.109, 5.377, 4.685], [0.001, 5.379, 4.675], [-0.001, -0.001, 4.675], [1.556, 2.688, 4.679], [-0.005, 8.971, 5.28], [1.548, 0.893, 5.277], [1.551, 6.274, 5.264], [-1.549, 6.281, 5.271], [3.109, 3.578, 5.28], [0.007, 3.586, 5.271], [1.542, 6.269, 7.158], [-1.544, 6.285, 7.168], [1.548, 0.894, 7.172], [0.012, 3.589, 7.168], [-0.007, 8.976, 7.179], [3.111, 3.575, 7.18], [-3.105, 5.382, 7.717], [-1.55, 2.688, 7.718], [-1.562, 8.083, 7.782], [1.561, 2.674, 7.782], [-0.006, 5.376, 7.775], [0.007, 0.003, 7.817], [-3.072, 5.339, 9.584], [-1.57, 2.736, 9.585], [-1.568, 8.077, 9.687], [1.553, 2.67, 9.687], [-0.004, 10.755, 9.726], [0.027, 5.393, 9.713], [-1.568, 6.283, 10.17], [0.0, 3.567, 10.169], [1.568, 6.283, 10.219], [0.027, 8.931, 10.249], [3.092, 3.622, 10.248], [-3.112, 8.96, 10.394], [0.353, 8.285, 12.232], [2.697, 4.225, 12.234], [-1.821, 6.693, 12.239], [0.231, 3.14, 12.238], [-3.12, 8.954, 12.566], [-1.982, 4.229, 13.202], [0.374, 5.588, 13.216], [-0.794, 10.292, 13.7], [-3.15, 6.327, 14.701], [-0.746, 2.162, 14.7], [1.556, 3.486, 14.705], [-0.85, 7.656, 14.709], [-0.799, 4.904, 15.612], [1.531, 6.255, 15.531], [-1.95, 9.622, 16.303], [-4.302, 8.264, 16.303], [0.364, 8.277, 17.182], [2.7, 4.228, 17.18], [-1.974, 6.944, 17.205], [0.377, 2.87, 17.205], [-1.98, 4.224, 18.052], [0.381, 5.587, 18.05], [-0.798, 10.287, 18.738], [-3.126, 8.942, 18.878], [-0.8, 7.622, 19.704], [1.553, 3.548, 19.705], [-3.146, 6.267, 19.704], [-0.795, 2.193, 19.705], [1.528, 6.248, 20.472], [-0.802, 4.905, 20.452], [-4.275, 8.276, 21.362], [-1.968, 9.609, 21.37], [-1.987, 6.962, 22.182], [0.39, 2.845, 22.181], [0.326, 8.349, 22.335], [2.747, 4.154, 22.337]]}, "structure_relaxed_in_r2scan": {"lattice_angstrom": [[4.659, 2.69, 0.0], [-4.659, 8.069, 0.0], [-1.439, 2.746, 37.61]], "species": ["Pt", "Pt", "Hf", "Pt", "Pt", "Pt", "Pt", "Pt", "Hf", "Pt", "Al", "Al", "Al", "Al", "Al", "Al", "N", "N", "N", "N", "N", "N", "Al", "Al", "Al", "Al", "Al", "Al", "N", "N", "N", "N", "N", "N", "Al", "Al", "Al", "Al", "Al", "Al", "N", "N", "N", "N", "N", "N", "Al", "Al", "Al", "Al", "Al", "Al", "N", "N", "N", "N", "N", "N", "Al", "Al", "Al", "Al", "Al", "Al", "N", "N", "N", "N", "N", "N", "Al", "Al", "Al", "Al", "Al", "Al", "N", "N", "N", "N", "N", "N", "Al", "Al", "Al", "Al", "Al", "Al", "N", "N", "N", "N", "N", "N", "Al", "Al", "Al", "Al", "Al", "Al", "N", "N", "N", "N", "N", "N", "Al", "Al", "Al", "Al", "Al", "Al", "N", "N", "N", "N", "N", "N", "Hf", "Hf", "Pt", "Pt", "Hf", "Pt", "Pt", "Pt", "Pt", "Pt", "Pt", "Pt", "Pt", "Hf", "Pt", "Pt", "Pt", "Pt", "Hf", "Hf", "Pt", "Pt", "Hf", "Pt", "Pt", "Pt", "Pt", "Pt", "Pt", "Hf", "Pt", "Pt", "Pt", "Pt", "Hf", "Hf"], "cartesian_positions_angstrom": [[1.784, 2.824, -14.7], [-0.525, 1.491, -14.699], [-1.699, 6.193, -13.731], [0.713, 7.586, -12.839], [0.568, 4.868, -12.79], [-1.712, 8.818, -12.789], [-4.039, 7.58, -12.772], [-1.668, 3.472, -12.772], [2.956, 3.501, -12.345], [0.658, 2.174, -12.34], [1.522, 8.052, -10.397], [-1.534, 8.11, -10.352], [0.045, 5.376, -10.352], [-4.52, 8.019, -10.277], [-1.528, 2.835, -10.277], [1.417, 2.612, -10.083], [3.09, 3.577, -9.867], [-1.552, 6.277, -9.8], [0.017, 8.943, -9.65], [1.542, 6.303, -9.65], [-3.063, 8.911, -9.533], [-0.026, 3.651, -9.533], [-1.552, 6.277, -7.84], [3.109, 3.588, -7.812], [1.54, 6.291, -7.768], [0.007, 8.948, -7.768], [-3.087, 8.934, -7.687], [-0.018, 3.619, -7.687], [1.564, 2.696, -7.183], [4.635, 2.685, -7.177], [3.09, 5.361, -7.177], [-3.086, 5.391, -7.175], [-1.531, 8.043, -7.153], [-0.012, 5.412, -7.153], [1.563, 8.075, -5.278], [-1.541, 8.055, -5.266], [3.096, 5.372, -5.272], [-0.007, 5.397, -5.266], [-0.012, -0.004, -5.272], [1.56, 2.694, -5.272], [0.004, 8.966, -4.68], [1.553, 0.894, -4.695], [1.555, 6.28, -4.68], [-1.555, 6.275, -4.663], [3.104, 3.585, -4.674], [-0.002, 3.587, -4.695], [0.0, 8.966, -2.781], [1.553, 0.897, -2.781], [1.553, 6.276, -2.781], [-1.553, 6.276, -2.781], [3.106, 3.586, -2.781], [0.0, 3.586, -2.781], [1.553, 8.069, -2.193], [-1.553, 8.069, -2.193], [3.106, 5.38, -2.193], [0.0, 5.38, -2.193], [0.0, 0.0, -2.193], [1.553, 2.69, -2.193], [1.553, 8.069, -0.294], [-1.553, 8.069, -0.294], [3.106, 5.38, -0.294], [0.0, 5.38, -0.294], [0.0, 0.0, -0.294], [1.553, 2.69, -0.294], [0.0, 8.966, 0.294], [1.553, 0.897, 0.294], [1.553, 6.276, 0.294], [-1.553, 6.276, 0.294], [3.106, 3.586, 0.294], [0.0, 3.586, 0.294], [0.0, 8.966, 2.193], [1.553, 0.897, 2.193], [1.553, 6.276, 2.193], [-1.553, 6.276, 2.193], [3.106, 3.586, 2.193], [0.0, 3.586, 2.193], [1.553, 8.069, 2.781], [-1.553, 8.069, 2.781], [3.106, 5.38, 2.781], [0.0, 5.38, 2.781], [0.0, 0.0, 2.781], [1.553, 2.69, 2.781], [1.554, 8.071, 4.69], [-1.551, 8.072, 4.683], [3.109, 5.378, 4.69], [0.003, 5.381, 4.681], [0.001, -0.0, 4.678], [1.556, 2.689, 4.683], [-0.003, 8.973, 5.272], [1.55, 0.894, 5.27], [1.553, 6.275, 5.263], [-1.547, 6.281, 5.265], [3.112, 3.579, 5.272], [0.008, 3.588, 5.265], [1.545, 6.27, 7.171], [-1.542, 6.284, 7.17], [1.552, 0.895, 7.171], [0.013, 3.59, 7.17], [-0.0, 8.979, 7.178], [3.118, 3.578, 7.178], [-3.103, 5.386, 7.709], [-1.544, 2.687, 7.71], [-1.555, 8.086, 7.763], [1.568, 2.677, 7.764], [-0.007, 5.374, 7.765], [0.011, 0.005, 7.805], [-3.066, 5.345, 9.591], [-1.562, 2.739, 9.592], [-1.557, 8.072, 9.671], [1.555, 2.681, 9.671], [-0.004, 10.754, 9.727], [0.028, 5.393, 9.715], [-1.566, 6.293, 10.166], [0.01, 3.563, 10.167], [1.57, 6.285, 10.179], [0.03, 8.928, 10.243], [3.091, 3.628, 10.244], [-3.1, 8.966, 10.358], [0.323, 8.312, 12.249], [2.706, 4.183, 12.251], [-1.847, 6.702, 12.246], [0.226, 3.111, 12.246], [-3.109, 8.959, 12.497], [-2.0, 4.218, 13.209], [0.374, 5.589, 13.225], [-0.805, 10.287, 13.708], [-3.169, 6.324, 14.683], [-0.76, 2.152, 14.683], [1.549, 3.483, 14.69], [-0.861, 7.658, 14.69], [-0.813, 4.902, 15.604], [1.52, 6.25, 15.551], [-1.956, 9.622, 16.295], [-4.319, 8.258, 16.294], [0.36, 8.262, 17.195], [2.684, 4.238, 17.195], [-1.987, 6.947, 17.201], [0.371, 2.862, 17.202], [-1.993, 4.22, 18.074], [0.372, 5.586, 18.065], [-0.807, 10.284, 18.751], [-3.136, 8.94, 18.886], [-0.81, 7.615, 19.716], [1.539, 3.547, 19.716], [-3.154, 6.26, 19.713], [-0.807, 2.194, 19.713], [1.518, 6.247, 20.48], [-0.809, 4.904, 20.491], [-4.284, 8.277, 21.341], [-1.983, 9.605, 21.357], [-2.0, 6.962, 22.202], [0.378, 2.843, 22.201], [0.317, 8.339, 22.33], [2.729, 4.161, 22.33]]}}, {"contact_face": "(0001)", "contact_strains_percent": [-5.1, -5.1], "area_angstrom2": 25.1, "formula": "Al27Hf8N27Pt21", "electron_barrier_eV": 2.2, "hole_barrier_eV": 3.41, "interface_energy_J_per_m2": 1.84, "rough_electron_barrier_at_the_opposite_face_eV": 3.34, "k_mesh": [6, 6, 1], "largest_force_eV_per_angstrom": 0.085, "relaxation_settled": true, "thickest_mixed_layer_angstrom": 0.0, "contact_atoms": 29, "contact_atoms_over_3.6_angstrom_from_the_semiconductors": 24, "structure_from_the_learned_potential": {"lattice_angstrom": [[4.659, 2.69, 0.0], [-4.659, 2.69, 0.0], [-1.44, 0.993, 41.779]], "species": ["Pt", "Pt", "Pt", "Hf", "Hf", "Pt", "Pt", "Pt", "Al", "Al", "Al", "N", "N", "N", "Al", "Al", "Al", "N", "N", "N", "Al", "Al", "Al", "N", "N", "N", "Al", "Al", "Al", "N", "N", "N", "Al", "Al", "Al", "N", "N", "N", "Al", "Al", "Al", "N", "N", "N", "Al", "Al", "Al", "N", "N", "N", "Al", "Al", "Al", "N", "N", "N", "Al", "Al", "Al", "N", "N", "N", "Hf", "Pt", "Pt", "Pt", "Hf", "Hf", "Pt", "Pt", "Pt", "Pt", "Pt", "Pt", "Hf", "Hf", "Pt", "Pt", "Pt", "Pt", "Pt", "Pt", "Hf"], "cartesian_positions_angstrom": [[1.559, 3.593, -15.416], [3.86, 2.255, -15.415], [-0.792, 2.228, -15.417], [1.542, 0.898, -15.037], [-0.009, 3.587, -13.179], [2.321, 2.275, -12.674], [-2.31, 2.225, -12.668], [-0.036, 0.88, -12.671], [-1.604, 2.677, -10.279], [1.59, 2.651, -10.28], [0.018, 0.05, -10.278], [0.0, 3.585, -9.782], [3.108, 3.586, -9.637], [1.554, 0.897, -9.606], [-0.001, 3.587, -7.79], [-1.553, 0.896, -7.736], [-3.106, 3.586, -7.723], [-0.003, 5.366, -7.176], [-1.54, 2.693, -7.176], [1.542, 2.699, -7.177], [-1.546, 2.692, -5.267], [-0.0, -0.007, -5.267], [1.548, 2.694, -5.267], [1.553, 0.896, -4.691], [-1.553, 0.895, -4.689], [-0.0, 3.586, -4.676], [1.553, 0.897, -2.781], [-1.553, 0.897, -2.781], [0.0, 3.586, -2.781], [-1.553, 2.69, -2.193], [0.0, 0.0, -2.193], [1.553, 2.69, -2.193], [-1.553, 2.69, -0.294], [0.0, 0.0, -0.294], [1.553, 2.69, -0.294], [1.553, 0.897, 0.294], [-1.553, 0.897, 0.294], [0.0, 3.586, 0.294], [1.553, 0.897, 2.193], [-1.553, 0.897, 2.193], [0.0, 3.586, 2.193], [-1.553, 2.69, 2.781], [0.0, 0.0, 2.781], [1.553, 2.69, 2.781], [-1.551, 2.69, 4.67], [0.0, 0.001, 4.67], [1.554, 2.688, 4.67], [1.554, 0.892, 5.283], [-1.556, 0.898, 5.282], [0.003, 3.588, 5.282], [0.009, 3.591, 7.162], [-3.105, 3.575, 7.163], [3.096, 3.591, 7.162], [1.553, 2.667, 7.783], [4.64, 2.7, 7.781], [-1.533, 2.699, 7.783], [1.552, 2.588, 9.657], [-0.086, 0.051, 9.655], [-1.46, 2.741, 9.658], [0.092, 3.643, 10.32], [-3.103, 3.478, 10.313], [3.013, 3.637, 10.32], [-3.1, 1.797, 11.702], [0.965, 0.628, 13.944], [-1.346, 1.975, 13.869], [0.98, 3.334, 14.132], [3.288, 1.962, 14.56], [0.114, 1.901, 16.39], [-2.214, 3.244, 16.806], [2.444, 3.262, 16.823], [0.14, 4.594, 16.829], [0.882, 3.232, 19.186], [-1.437, 1.895, 19.177], [0.882, 0.554, 19.183], [3.214, 1.892, 19.216], [-3.0, 1.89, 21.585], [-0.663, 3.222, 21.588], [1.642, 1.891, 21.588], [-0.664, 0.56, 21.59], [0.879, 0.553, 23.997], [-1.44, 1.89, 24.001], [0.876, 3.232, 23.998], [3.21, 1.891, 23.952]]}, "structure_relaxed_in_r2scan": {"lattice_angstrom": [[4.659, 2.69, 0.0], [-4.659, 2.69, 0.0], [-1.461, 0.953, 41.738]], "species": ["Pt", "Pt", "Pt", "Hf", "Hf", "Pt", "Pt", "Pt", "Al", "Al", "Al", "N", "N", "N", "Al", "Al", "Al", "N", "N", "N", "Al", "Al", "Al", "N", "N", "N", "Al", "Al", "Al", "N", "N", "N", "Al", "Al", "Al", "N", "N", "N", "Al", "Al", "Al", "N", "N", "N", "Al", "Al", "Al", "N", "N", "N", "Al", "Al", "Al", "N", "N", "N", "Al", "Al", "Al", "N", "N", "N", "Hf", "Pt", "Pt", "Pt", "Hf", "Hf", "Pt", "Pt", "Pt", "Pt", "Pt", "Pt", "Hf", "Hf", "Pt", "Pt", "Pt", "Pt", "Pt", "Pt", "Hf"], "cartesian_positions_angstrom": [[1.558, 3.608, -15.438], [3.852, 2.272, -15.428], [-0.795, 2.231, -15.428], [1.54, 0.911, -15.059], [-0.002, 3.6, -13.21], [2.316, 2.295, -12.699], [-2.293, 2.245, -12.7], [-0.033, 0.881, -12.685], [-1.606, 2.663, -10.294], [1.6, 2.655, -10.294], [0.005, 0.057, -10.29], [-0.001, 3.586, -9.779], [3.104, 3.585, -9.618], [1.554, 0.896, -9.612], [-0.001, 3.586, -7.809], [-1.554, 0.896, -7.744], [-3.106, 3.586, -7.741], [-0.001, 5.366, -7.171], [-1.54, 2.695, -7.171], [1.539, 2.697, -7.171], [-1.546, 2.694, -5.274], [0.001, -0.008, -5.274], [1.544, 2.693, -5.274], [1.554, 0.897, -4.681], [-1.553, 0.895, -4.684], [-0.001, 3.586, -4.667], [1.553, 0.897, -2.781], [-1.553, 0.897, -2.781], [0.0, 3.586, -2.781], [-1.553, 2.69, -2.193], [0.0, 0.0, -2.193], [1.553, 2.69, -2.193], [-1.553, 2.69, -0.294], [0.0, 0.0, -0.294], [1.553, 2.69, -0.294], [1.553, 0.897, 0.294], [-1.553, 0.897, 0.294], [0.0, 3.586, 0.294], [1.553, 0.897, 2.193], [-1.553, 0.897, 2.193], [0.0, 3.586, 2.193], [-1.553, 2.69, 2.781], [0.0, 0.0, 2.781], [1.553, 2.69, 2.781], [-1.55, 2.691, 4.678], [0.001, 0.003, 4.678], [1.554, 2.69, 4.678], [1.556, 0.895, 5.271], [-1.554, 0.899, 5.271], [0.004, 3.591, 5.271], [0.014, 3.597, 7.168], [-3.102, 3.578, 7.168], [3.098, 3.595, 7.167], [1.556, 2.67, 7.761], [4.643, 2.707, 7.76], [-1.529, 2.704, 7.76], [1.555, 2.597, 9.655], [-0.08, 0.055, 9.653], [-1.456, 2.747, 9.652], [0.097, 3.649, 10.281], [-3.097, 3.487, 10.279], [3.019, 3.643, 10.28], [-3.084, 1.811, 11.726], [0.89, 0.533, 13.983], [-1.426, 1.884, 13.886], [0.898, 3.225, 14.026], [3.22, 1.877, 14.45], [0.082, 1.863, 16.442], [-2.253, 3.194, 16.689], [2.406, 3.23, 16.689], [0.104, 4.555, 16.698], [0.854, 3.204, 19.085], [-1.467, 1.863, 19.082], [0.854, 0.524, 19.086], [3.185, 1.863, 19.104], [-3.024, 1.864, 21.528], [-0.685, 3.191, 21.499], [1.618, 1.864, 21.499], [-0.685, 0.537, 21.5], [0.854, 0.53, 23.931], [-1.462, 1.862, 23.937], [0.851, 3.202, 23.93], [3.186, 1.864, 23.879]]}}], "notes_on_the_results": {"notes": ["the search could add or remove atoms at the chemical potentials given, as if from a reservoir, and the interface energy includes what that gained; had the two crystals been their only source, with pure elements left over, the same cells would give 2.49 J/m², or less if those elements reacted in turn"]}, "run_times": ["structure search with the learned potential PET-MAD, 2 runs (83 to 154 atoms): 546 to 586 s each on 16 vCPUs (AMD EPYC, Intel Xeon).", "r²SCAN relaxation in our DFT code, 2 runs (83 to 154 atoms): 309 to 458 s each on 16 vCPUs (AMD EPYC, Intel Xeon).", "r²SCAN single point in our DFT code (154 atoms): 1,199 s on 16 vCPUs (AMD EPYC).", "r²SCAN single point in our DFT code (83 atoms): 105 s on 16 vCPUs (AMD EPYC)."]}